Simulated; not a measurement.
{"formula": "Y6TeO12", "space_group": "R-3", "property": "point defect", "of": {"defect": "Y vacancy"}, "method": {"name": "HSE06 supercell at one k-point, with the atoms held where r²SCAN left them after a search in PBEsol, and corrected for its size", "program": "VASP 6.6.1, with our DFT code for the band gap and the permittivities, and pydefect 0.10.1 for the correction", "known_error": "This sort of defect wasn't checked systematically, but donors' levels deeper than 0.1 eV were 0.3 eV from measured ones on average, and anion vacancies' 0.5 eV; it binds localised holes less deeply than our study in r²SCAN, by up to 2 eV in the widest gaps."}, "notes": ["Charges from +3 to −3 were calculated, in a supercell of 76 atoms whose images lie 9.8 Å apart. There, at one mean-value k-point, away from Γ, VASP relaxed 54 defect structures with PBEsol, and then, with r²SCAN, the best at each charge that the defect held. A relaxation stops, often at its first step in the second functional, once it is predicted to gain under 4 meV more in the first or 8 meV in the second, and that gain is counted. One that runs out of steps may have up to 50 meV left. The size correction (after Kumagai and Oba) uses a static permittivity of 13.5 to 14.3 by axis.", "VASP then ran HSE06 on six of the defect's structures and on the perfect cell, with the atoms held. Those are the states that were stable in r²SCAN or might become so, and the hybrid hasn't tested any other charge. The valence-band top is the perfect cell's highest level, moved by r²SCAN's step from its k-point to the true top, and the gap of 4.7 eV is HSE06's by our DFT code. These values leave out spin–orbit coupling, which hardly changes the ground state's gap.", "Only the nearest neighbours are listed, so longer bonds may be left out.", "The remaining notes are on the crystal's structure and ground state.", "The gap in r²SCAN is typically 20 to 30% too narrow, by our tests."], "caution": "Some of these results are doubtful; see the notes after them.", "structure": {"cell": {"a": 9.784, "c": 9.333}, "sites": [["Y", "18f", 0.0415, 0.2532, 0.6441], ["Te", "3a", 0, 0, 0], ["O", "18f", 0.0318, 0.2241, 0.4011], ["O", "18f", 0.0408, 0.185, 0.8888]], "relaxed_in": "r²SCAN", "starting_structure": "a calculated one from the Materials Project"}, "values": {"host_band_gap_eV": 4.75, "stable_charges": [1, 0, -1, -3], "further_charges_may_be_stable": true, "transition_levels": [{"charges": "+1/0", "above_valence_band_eV": 1.61, "below_conduction_band_eV": 3.14}, {"charges": "0/-1", "above_valence_band_eV": 1.7, "below_conduction_band_eV": 3.04}, {"charges": "-1/-3", "above_valence_band_eV": 1.92, "below_conduction_band_eV": 2.83}]}, "ground_state": {"method": "r²SCAN", "program": "our DFT code", "energy_above_hull_meV_per_atom": 0, "magnetic_order": "none"}, "notes_on_the_results": {"notes": ["As the Fermi level rises through the gap, the defect's charge goes from +1 to 0, then −1, then −3. (+1/0) lies 1.61 eV above the valence-band top and 3.14 eV below the conduction-band bottom. (0/−1) lies 1.70 eV above the valence-band top and 3.04 eV below the conduction-band bottom. (−1/−3) lies 1.92 eV above the valence-band top and 2.83 eV below the conduction-band bottom. It takes more than one electron at once, but there the charge −2 lies 0.05 eV higher, so near that a negative U isn't shown.", "Counting from the valence-band top, the study from r²SCAN's energies, in the same gap, has (+1/0) at 1.58 eV; (0/−2) unsettled at 1.59 eV; (−2/−3) at 2.20 eV. That study's energy at a charge of −2 isn't plain r²SCAN's, whose self-interaction tends to spread a carrier. The trapped hole's energy is taken from its orbital, as calculated in the same structure without that carrier.", "At a charge of −3, its 7 nearest O (at first 2.19 to 2.66 Å away) move by 0.1 to 0.4 Å outwards. At a charge of −1, its 7 nearest O (at first 2.19 to 2.66 Å away) move by up to 0.4 Å outwards and 0.5 Å inwards, and two O have formed a bond of 1.52 Å. At a charge of 0, with one unpaired electron and 93% of the atoms' spin on two O, one O atom nearby moves 1.1 Å towards the site, and then has 1 O at 1.35 Å. At a charge of +1, one O atom nearby moves 2.1 Å, into the empty site, and then has 2 O at 1.46 to 1.49 Å.", "At a charge of +1, HSE06 leaves a force of 1.4 eV/Å, net of any in the perfect cell, on an atom, so that state might gain up to some tenths of an eV by relaxing. With self-interaction taken out, the study in r²SCAN traps a hole 2.20 eV from the valence-band top, at a charge of −2. Methods can differ by half an eV or more on such a carrier, even on one structure.", "At a charge of +3 at least one starting structure didn't settle, or rearranged the whole cell, and is left out. At a charge of −1 or above, the vacancy's holes can bond the anions around it in many ways. So further starting structures brought those anions together, or moved one towards the empty site. The most promising new structures, if any, were also relaxed in r²SCAN, and count where it finds them clearly lower. A still lower one isn't ruled out.", "The charge 0 is stable by only 0.04 eV, which is within this method's error, so it may not be stable at all. HSE06 often makes so wide a gap too narrow, by a few tenths of an eV or, in the widest, by over 2 eV, so levels may lie further from one edge or both than is given, and one just inside the true gap may be missed."]}, "run_times": {"this_property": ["Our DFT code, r²SCAN single point (19 atoms, 54 k-points): 10 s on 4 vCPUs (AMD EPYC).", "Our DFT code, HSE06 single point with band energies (19 atoms, 3×3×3 k-mesh, bands at 1 k-point): 40 s on 16 vCPUs (AMD EPYC).", "Our DFT code, r²SCAN single point with band energies (19 atoms, 100 k-points, bands at 4 k-points): 16 s on 4 vCPUs (AMD EPYC).", "Our DFT code, r²SCAN DFPT Γ-point phonons, permittivity and Born charges with their ground state (19 atoms, 54 k-points, further k-points of its own for the field's response): 41 s on 16 vCPUs (AMD EPYC).", "pydefect, finite-size charge corrections, 71 runs: 2 to 6 s each on 4 vCPUs, summing to 3.0 min.", "Its runs, timed or not, include those on the perfect crystal, and the semilocal search for the defect's structures."]}}